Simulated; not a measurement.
{"formula": "C16H10Cl4O6Zn", "space_group": "P-1", "property": "relaxed structure and formation energy", "method": {"name": "r²SCAN+rVV10", "program": "dft", "known_error": "On molecular and organic crystals with hydrogen in our tests, none with a Hubbard U, it put 14 formation energies 0.1 eV per atom below their measured enthalpies, and made volumes 5% too small, on average. Its competing phases and elements may have used any of our builds. Put on one zero, their energies agreed within 0.13 meV per atom in nine of ten, but about one magnetic run in fifty ended in another state."}, "notes": ["The hull is built from a list of measured and predicted phases of these elements, in the same method. Most of those were relaxed by a learned potential and then loosely by DFT, which in a few left the potential's cell as it was.", "The formation energy leaves out zero-point energy, which matters with so much hydrogen.", "An organic compound can lie far above the hull and still keep, since its bonds change only over high barriers.", "The groups are judged by their atoms' distances, and leave out bonds to metals.", "A label such as H1 counts that element's sites, in the structure's order.", "The formation energy is relative to hcp Zn, H₂ molecules, graphite, O₂ molecules and Cl₂ molecules.", "Our list of phases has no other structure of this formula, so none was compared.", "The gap in r²SCAN+rVV10 is typically 20 to 30% too narrow, by our tests."], "structure": {"cell": {"a": 4.666, "b": 10.249, "c": 18.537, "alpha": 80.19, "beta": 90.49, "gamma": 83.2}, "sites": [["Zn", "2i", 0.1704, 0.0373, 0.4127], ["H", "2i", 0.1682, 0.6113, 0.9017], ["H", "2i", 0.1877, 0.6021, 0.4598], ["H", "2i", 0.2365, 0.3355, 0.2662], ["H", "2i", 0.3412, 0.063, 0.0252], ["H", "2i", 0.3099, 0.3247, 0.8016], ["H", "2i", 0.39, 0.7678, 0.8109], ["H", "2i", 0.3754, 0.0814, 0.2372], ["H", "2i", 0.425, 0.9129, 0.2777], ["H", "2i", 0.4993, 0.6251, 0.5091], ["H", "2i", 0.4541, 0.3063, 0.3895], ["C", "2i", 0.0532, 0.0107, 0.112], ["C", "2i", 0.1039, 0.7172, 0.8974], ["C", "2i", 0.1007, 0.2354, 0.0567], ["C", "2i", 0.1392, 0.7733, 0.5099], ["C", "2i", 0.1555, 0.9438, 0.8411], ["C", "2i", 0.1811, 0.0994, 0.0611], ["C", "2i", 0.2299, 0.8069, 0.8461], ["C", "2i", 0.2426, 0.4218, 0.6897], ["C", "2i", 0.2638, 0.6295, 0.5104], ["C", "2i", 0.3016, 0.5265, 0.635], ["C", "2i", 0.3, 0.97, 0.6756], ["C", "2i", 0.3593, 0.4063, 0.7601], ["C", "2i", 0.3881, 0.4017, 0.2784], ["C", "2i", 0.4596, 0.0014, 0.7411], ["C", "2i", 0.4562, 0.5042, 0.2248], ["C", "2i", 0.489, 0.6138, 0.6517], ["O", "2i", 0.0304, 0.9717, 0.6787], ["O", "2i", 0.0623, 0.2019, 0.4479], ["O", "2i", 0.1734, 0.5353, 0.5678], ["O", "2i", 0.2517, 0.8564, 0.4645], ["O", "2i", 0.2729, 0.0394, 0.795], ["O", "2i", 0.435, 0.9455, 0.6197], ["Cl", "2i", 0.0276, 0.3059, 0.669], ["Cl", "2i", 0.1517, 0.8416, 0.1178], ["Cl", "2i", 0.2622, 0.3445, 0.9925], ["Cl", "2i", 0.3036, 0.5222, 0.1378]], "relaxed_in": "r²SCAN+rVV10", "before_relaxation": {"source": "a measured one from the Crystallography Open Database", "space_group": "P-1", "cell": {"a": 4.732, "b": 10.459, "c": 18.979, "alpha": 79.34, "beta": 89.84, "gamma": 82.85}, "sites": [["Zn", "2i", 0.1693, 0.0347, 0.4099], ["H", "2i", 0.1377, 0.6316, 0.8982], ["H", "2i", 0.1966, 0.6146, 0.4679], ["H", "2i", 0.2801, 0.3429, 0.2693], ["H", "2i", 0.3135, 0.0685, 0.0323], ["H", "2i", 0.3154, 0.3407, 0.7923], ["H", "2i", 0.3448, 0.7776, 0.8134], ["H", "2i", 0.4238, 0.0759, 0.2383], ["H", "2i", 0.4363, 0.9283, 0.2752], ["H", "2i", 0.4575, 0.6314, 0.5142], ["H", "2i", 0.4802, 0.3129, 0.383], ["C", "2i", 0.0536, 0.0123, 0.1135], ["C", "2i", 0.0896, 0.7214, 0.8952], ["C", "2i", 0.1058, 0.2315, 0.0587], ["C", "2i", 0.1293, 0.7787, 0.5127], ["C", "2i", 0.1456, 0.9429, 0.8397], ["C", "2i", 0.1794, 0.0995, 0.0631], ["C", "2i", 0.2135, 0.8092, 0.8446], ["C", "2i", 0.2428, 0.4276, 0.6884], ["C", "2i", 0.2513, 0.6374, 0.5128], ["C", "2i", 0.2969, 0.5327, 0.6354], ["C", "2i", 0.2998, 0.9732, 0.6761], ["C", "2i", 0.3574, 0.4096, 0.757], ["C", "2i", 0.4018, 0.4003, 0.28], ["C", "2i", 0.4487, 0.0015, 0.7405], ["C", "2i", 0.4631, 0.5027, 0.2283], ["C", "2i", 0.4782, 0.6175, 0.6519], ["O", "2i", 0.0337, 0.975, 0.6776], ["O", "2i", 0.0602, 0.1962, 0.4441], ["O", "2i", 0.1662, 0.5435, 0.5698], ["O", "2i", 0.234, 0.8598, 0.4669], ["O", "2i", 0.2609, 0.0378, 0.7934], ["O", "2i", 0.4396, 0.951, 0.6223], ["Cl", "2i", 0.0319, 0.3146, 0.668], ["Cl", "2i", 0.1472, 0.8459, 0.1191], ["Cl", "2i", 0.262, 0.3401, 0.9946], ["Cl", "2i", 0.3158, 0.5237, 0.1427]]}}, "values": {"formation_energy_eV_per_atom": -0.383, "energy_above_hull_meV_per_atom": 284, "cohesive_energy_eV_per_atom": 5.0, "band_gap_eV": 3.42, "gap_is_direct": false, "least_direct_gap_eV": 3.43, "density_g_per_cm3": 1.94, "volume_Å3_per_atom": 11.72, "magnetic_order": "none", "covalent_groups_of_non_metals_per_formula_unit": {"C8H5Cl2O3": 2}, "dimensions_of_bonding": 1, "is_polar": false, "nearest_neighbours_Å": {"H–C": 1.08, "C–O": 1.26, "C–C": 1.38, "C–Cl": 1.72, "Zn–O": 1.93}, "neighbours": {"Zn": "4 O (2 at 1.93, 1 at 1.95 and 1 at 1.96 Å) [ZnO₄, with angles of 96 to 131°]", "H1, H2, H3, H4, H5, H6, H7, H8, H9 and H10": "1 C at 1.08 to 1.09 Å", "C1, C3, C8 and C15": "2 C at 1.38 to 1.40 Å (121° apart) and 1 Cl at 1.72 to 1.73 Å", "C2, C6, C7, C12, C13 and C16": "1 H at 1.08 Å and 2 C at 1.38 to 1.39 Å (C–C–C 118 to 121°)", "C4 and C11": "2 O at 1.26 Å (122 to 127° apart) and 1 C at 1.52 Å", "C5 and C10": "1 O at 1.36 Å and 2 C at 1.39 to 1.40 Å", "C9 and C14": "2 H at 1.09 Å (106 to 108° apart), 1 O at 1.41 Å and 1 C at 1.52 Å (O–C–C 113 to 115°)", "O1, O2, O4 and O6": "1 C at 1.26 Å and 1 Zn at 1.93 to 1.96 Å (C–O–Zn 116 to 140°)", "O3 and O5": "2 C at 1.36 to 1.41 Å (117 to 119° apart)", "Cl1, Cl2, Cl3 and Cl4": "1 C at 1.72 to 1.73 Å"}, "shortest_distances_of_other_pairs_Å": {"Zn–Zn": 3.62}, "lowest_mixture_of_other_formulas": [{"formula": "C", "share_of_atoms": 0.405}, {"formula": "(H3O)Cl·2H2O", "space_group": "Cc", "share_of_atoms": 0.297, "formation_energy_eV_per_atom": -1.036, "structure_is_from": "the Materials Project"}, {"formula": "(H3O)Cl", "space_group": "R3m", "share_of_atoms": 0.135, "formation_energy_eV_per_atom": -0.969, "structure_is_from": "the Materials Project"}, {"formula": "CO2", "space_group": "Pa-3", "share_of_atoms": 0.081, "formation_energy_eV_per_atom": -1.384, "structure_is_from": "the Materials Project"}, {"formula": "ZnCl2", "space_group": "P4_2/nmc", "share_of_atoms": 0.081, "formation_energy_eV_per_atom": -1.424, "structure_is_from": "the Materials Project"}], "energy_above_that_mixture_meV_per_atom": 284}, "measured": ["Measured at an unlisted temperature: a = 4.732 Å, b = 10.459 Å, c = 18.979 Å, α = 79.34°, β = 89.84° and γ = 82.85° (Liu, Acta Crystallographica E, 2010; COD 2226076). The relaxed volume is 5.3% smaller. In the measured cell, the relaxed fractional coordinates put every atom but H within 0.12 Å of its measured place, and every H within 0.24 Å. A measured place of H is often rough, above all where it was found with X-rays, which hardly see H and put it too near the atom that it is bonded to."], "notes_on_the_results": {"notes": ["DFT reaches this structure both by itself and after a learned potential has taken the relaxation's first steps. No distortion of lower symmetry was looked for, except any that an order of spins or orbitals brings, so the crystal may be unstable against one.", "Its volume ends 5% smaller than in the measured structure from which it began. The calculation leaves out thermal and zero-point expansion.", "The strongest bonds, judged by their lengths, form chains, and the shortest contact between those is H–H at 2.17 Å. Between atoms other than H it is O–O at 3.21 Å.", "No moments survive from a start with parallel spins.", "The band gap is indirect, from the zone-boundary point k = (0.5, 0, −0.5) to the zone-boundary point k = (0.5, 0.5, 0.5). The least direct gap lies at the zone-boundary point k = (0.5, 0.5, 0.5). Here k is in the reciprocal axes of the conventional cell."]}, "run_times": {"relaxation_and_ground_state": ["The learned potential PET-MAD, first guess at the structure, which DFT may not use (74 atoms): 47 s on 4 vCPUs (AMD EPYC).", "r²SCAN+rVV10 single point, 2 runs (74 atoms, 12 k-points, spin-polarised): 22 s each on 16 vCPUs (AMD EPYC).", "r²SCAN+rVV10 relaxation, 3 runs (74 atoms): from 26 s (8 k-points, 10 steps) to 43 s (12 k-points, 12 steps) on 16 vCPUs (AMD EPYC), summing to 1.7 min.", "r²SCAN+rVV10 single point with band energies, 2 runs (74 atoms, 12 k-points): 21 s (bands at 22 k-points) and 25 s (bands at 36 k-points) on 16 vCPUs (AMD EPYC).", "Together these used 54 vCPU-minutes."]}}